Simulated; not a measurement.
{"formula": "Li3Ce3PaSe8", "space_group": "R-3m", "property": "magnetic ordering temperature, exchange couplings and magnons", "method": {"name": "r²SCAN+rVV10 fit to collinear orders' energies, with a classical Monte Carlo", "program": "The DFT code and UppASD 6.0.2", "known_error": "Our tests had too few crystals with such spins to give its error."}, "notes": ["These values belong to the calculated collinear order, which may well not be the real one, and another order would have others.", "The Curie–Weiss temperature is much rougher than an ordering temperature, and can have the wrong sign where couplings compete.", "With the same couplings, quantum spins S would have mean-field and Curie–Weiss temperatures (S + 1)/S times as large as these classical ones.", "The remaining notes are on the crystal's structure and ground state.", "Few compounds of Pa have been made, so a missing competing phase is likelier than usual.", "r²SCAN leaves the 4f electron of trivalent Ce at the Fermi level, which can make an insulator a metal. A partly filled 4f shell has several states in r²SCAN, and a calculation can end in one that is up to 0.1 eV per atom above the lowest.", "A partly filled 5f shell has several states in r²SCAN, and a calculation can end in one that is up to 0.1 eV per atom above the lowest, with another gap and another ranking of the magnetic orders.", "r²SCAN puts the filled 5f levels of protactinium too high and the empty ones too low, so the real gap may be much wider than r²SCAN's.", "With spin–orbit coupling a gap in r²SCAN+rVV10 is usually too narrow, so it needn't be nearer the real one than the gap without.", "r²SCAN+rVV10 can choose the wrong magnetic order, or give one to a crystal that really has none."], "caution": "Some of these results are doubtful; see the notes after them.", "values": {"curie_temperature_K": null}, "structure": {"cell": {"a": 8.5, "c": 19.111}, "sites": [["Li", "9d", 0.5, 0, 0.5], ["Ce", "9e", 0.5, 0, 0], ["Pa", "3a", 0, 0, 0], ["Se", "6c", 0, 0, 0.247], ["Se", "18h", 0.1606, 0.8394, 0.0845]], "relaxed_in": "r²SCAN+rVV10", "starting_structure": "a calculated one from the Alexandria database"}, "ground_state": {"method": "r²SCAN+rVV10", "program": "dft", "energy_above_hull_meV_per_atom": 47, "magnetic_order": "ferromagnetic", "kind_of_order_is_decided_in_this_method": false}, "notes_on_the_results": {"notes": ["Those differ slightly, which adds to the error of any difference between the runs, and can by itself fail a check.", "The fit is too poor for any of the figures below to be given as a value. Such a misfit comes from couplings of more than two spins, from orbitals that are filled differently in different orders, or from longer couplings than could be fitted.", "The couplings are from the energies of collinear orders, with the relaxed crystal held. 21 runs were made, in cells of up to 30 atoms, of which 5 are left out, for moments that changed their sizes or directions. The k-meshes have 24 to 64 points.", "They are fitted to E = −Σ J e·e over pairs of unit vectors, so a positive J favours parallel spins. There are 7 couplings, out to 8.0 Å, which take in those of longer bonds. Of the couplings, 6 are too small to tell from none, and taken as none. The fit has no separate term for 2 bonds within that reach, the shortest at 8.04 Å, so their couplings are either missing or taken in by others. The fit misses the energies by 12 meV per spin, where those energies span 39 meV per spin. The spins are Ce 1.0 and Pa 1.0 μB, by the orders' net moments. Spin–orbit coupling is left out, and the functional describes the f moments of Ce and Pa badly, so what follows may be far from the truth.", "The chief couplings in meV, each with the first atom's number of such neighbours: Ce–Ce −5.58 (4 at 7.36 Å).", "All of one atom's couplings add up to: Ce −22.3, Pa 0.00 meV.", "Cooled in UppASD, the model ends in a spiral or canted state, 13 meV per spin below this order. In that state the Ce–Ce pairs at 7.36 Å that are parallel in this order have a mean cosine of −0.50. The gain is under twice what the fit misses its own energies by, so it doesn't show which state is really lower.", "In a classical Monte Carlo (UppASD) it is disordered even at a twenty-fifth of the 43 K of mean field, so no ordering temperature or magnons are given. The Curie–Weiss temperature is −65 K for these classical spins.", "The remaining notes are on the crystal's structure and ground state.", "The ground state's moments on protactinium are the spins alone, without the orbital moments that spin–orbit coupling brings. The real moments on protactinium, and their order, may be quite different, or they may vanish.", "The magnetic order is undecided, since the lowest states are too close to rank with confidence.", "The gap depends on the order: in r²SCAN+rVV10 and on the same k-points, another state, with opposed spins and no net moment, has a gap that is 0.10 eV wider."]}, "run_times": {"this_property": ["r²SCAN+rVV10 single point, 20 runs (spin-polarised): from 83 s (15 atoms, 4×4×4 k-mesh) to 36 min (30 atoms, 36 k-points) on 16 vCPUs, summing to 3.6 h.", "r²SCAN+rVV10 single point (30 atoms, 30 k-points, spin-polarised): 91 s on 16 vCPUs (Intel Xeon).", "UppASD, classical Heisenberg Monte Carlo temperature scan with the model's ground state (4 spins and 6 couplings per cell, supercells of some thousands of spins): 24 s on 16 vCPUs (AMD EPYC).", "Together these used 58 vCPU-hours."]}}